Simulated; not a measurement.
{"formula": "SrAu9Zn2", "space_group": "I4_1/amd", "property": "orbital make-up of the electronic states", "method": {"name": "r²SCAN, with Löwdin's projections of the states", "program": "our DFT code", "known_error": "In our tests on 61 crystals, our DFT code and VASP agreed within 0.05 eV on a centre and 1 point on a share nine times in ten, but another choice of orbitals often changes a share by 10 to 60% of itself, and typically moves a centre by 0.1 eV, or by 0.3 for an early metal's d and 0.7 for a metal's p."}, "notes": ["Our DFT code projects the states on free atoms' orbitals, made orthogonal by Löwdin's method, and our own script averages over energy, so counts and shares are approximate.", "A shell's centre is the mean energy of the middle 80% of its filled states, over all its element's atoms, and its marks are the means around their 10% and 90% points. Its count includes its share of the bonds, so a formally empty shell has one too.", "In our tests against measurement (in arXiv:1505.05245 and arXiv:2007.11150), r²SCAN put the d states of Zn and Cd 1.6 to 3.2 eV too high.", "Energies are from the Fermi level, and states are counted down to −12 eV, or −17 for Zn 3d. A shell may have gaps between its marks, so its centre is a mean and needn't be a level. Weight in a distant band can pull a mark far out, and the centre too.", "Densities of states are of both spins, and are converged to about 5%, except beside narrow peaks and in dips. Those at the Fermi level are averaged over about 0.1 eV, so beside a steep edge they take in its tail.", "The empty d shell of Sr is projected on for the shares, and not for the counts.", "The d shell of Sr is wide enough to take in part of the neighbours' states, so its weight at the Fermi level can be too high.", "These states are calculated without spin–orbit coupling, which would split Au 5d."], "caution": "Some of these results are doubtful; see the notes after them.", "structure": {"origin_choice": 2, "cell": {"a": 11.211, "c": 7.219}, "sites": [["Sr", "4a", 0, 0.75, 0.125], ["Au", "4b", 0, 0.25, 0.375], ["Au", "32i", 0.1207, 0.0488, 0.1824], ["Zn", "8d", 0, 0, 0.5]], "relaxed_in": "r²SCAN", "starting_structure": "a calculated one from the Alexandria database"}, "values": {"filled_shells": {"Au 5d": {"electrons_per_atom": 9.8, "centre_eV": -4.6, "lower_mark_eV": -6.4, "upper_mark_eV": -2.8}, "Zn 3d": {"electrons_per_atom": 10.0, "centre_eV": -7.8, "lower_mark_eV": -8.0, "upper_mark_eV": -6.6}}, "states_at_the_fermi_level_per_eV_per_atom": 0.31, "mean_states_per_eV_per_atom_in_ranges_from_the_fermi_level": {"−1.5 to 0 eV": 0.27, "−0.3 to 0 eV": 0.3, "0 to 0.3 eV": 0.34, "0 to 1.5 eV": 0.35}, "shares_at_the_fermi_level_percent": {"Au 5d": 21, "Sr 4d": 10, "the rest": 69}, "states_at_the_fermi_level_per_eV_per_atom_of_its_element": {"Sr 4d": 0.39, "Au 5d": 0.086, "Zn 3d": 0.005}}, "ground_state": {"method": "r²SCAN", "program": "our DFT code", "energy_above_hull_meV_per_atom": 15, "magnetic_order": "none"}, "notes_on_the_results": {"notes": ["Within 1.5 eV of the Fermi level the density of states, per eV and atom and averaged over about 0.1 eV, is highest (0.40) at +1.15 eV. Within 1.5 eV of the Fermi level it is lowest (0.25) at −1.10 eV.", "The rest of the states lies in shells that aren't named, such as most elements' outer s, or in no orbital, as between the atoms. At the Fermi level it is so large that the named shells are a poor description. Most metals' empty p shells aren't projected on, so their neighbours' counts and shares take in part of that weight."]}, "run_times": {"this_property": ["Our DFT code, r²SCAN single point with density of states, 2 runs (24 atoms, 6×6×6 k-mesh, 11×11×11 k-mesh for the density of states): 2.3 to 2.9 min each on 16 vCPUs (Intel Xeon).", "Of these, the runs added for the analysis of the shells (methods run: r²SCAN) used 37 vCPU-minutes.", "Of these, the runs added for the analysis of the Fermi level (methods run: r²SCAN) used 46 vCPU-minutes.", "A calculation may also rest on runs that weren't added for it."]}}